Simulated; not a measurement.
{"formula": "V4MnRu", "space_group": "P4/mmm", "property": "relaxed structure and formation energy", "method": {"name": "r²SCAN", "program": "dft", "known_error": "On magnetic metals in our tests, it missed measured formation enthalpies by 0.08 eV per atom and volumes by 2% on average. Its competing phases and elements may have used any of our builds. Put on one zero, their energies agreed within 0.13 meV per atom in nine of ten, but about one magnetic run in fifty ended in another state."}, "notes": ["A learned potential took the relaxation's first steps, and DFT finished it. No distortion of lower symmetry was looked for, except any that an order of spins or orbitals brings, so the crystal may be unstable against one.", "The hull is built from a list of measured and predicted phases of these elements, in the same method. Most of those were relaxed by a learned potential and then loosely by DFT, which in a few left the potential's cell as it was.", "In our tests the cohesive energies of 22 transition metals missed by 0.4 eV per atom on average, and a compound carries its elements' errors in proportion.", "The states at the Fermi level are averaged over about 0.1 eV.", "A label such as V1 counts that element's sites, in the structure's order.", "The formation energy is relative to bcc V, antiferromagnetic δ-Mn (lower in r²SCAN than its usual form) and hcp Ru.", "Our list of phases has no other structure of this formula, so none was compared.", "r²SCAN can give a metal moments that are too large, or that the real one lacks, and can choose the wrong order."], "values": {"formation_energy_eV_per_atom": -0.276, "energy_above_hull_meV_per_atom": 27, "cohesive_energy_eV_per_atom": 4.98, "band_gap_eV": 0.0, "states_at_fermi_level_per_eV_per_atom": 0.45, "unenhanced_sommerfeld_coefficient_mJ_per_K2_per_mol_of_atoms": 1.06, "density_g_per_cm3": 7.61, "volume_Å3_per_atom": 13.09, "magnetic_order": "antiferromagnetic", "kind_of_order_is_decided_in_this_method": true, "net_moment_μB_per_formula_unit": 0.0, "dimensions_of_bonding": 3, "is_polar": false, "nearest_neighbours_Å": {"V–Mn": 2.56, "V–V": 2.57, "V–Ru": 2.59}, "neighbours": {"V1": "9 V (4 at 2.57, 4 at 2.96 and 1 at 3.05 Å), 4 Ru at 2.59 Å and 1 Mn at 2.97 Å", "V2": "4 Mn at 2.56 Å, 9 V (4 at 2.57, 1 at 2.95 and 4 at 2.96 Å) and 1 Ru at 3.02 Å", "Mn": "10 V (8 at 2.56 and 2 at 2.97 Å) and 4 Mn at 2.96 Å", "Ru": "10 V (8 at 2.59 and 2 at 3.02 Å) and 4 Ru at 2.96 Å"}, "lowest_mixture_of_other_formulas": [{"formula": "V3Ru", "space_group": "Immm", "share_of_atoms": 0.667, "formation_energy_eV_per_atom": -0.341, "structure_is_by_analogy": true}, {"formula": "VMn", "space_group": "Pm-3m", "share_of_atoms": 0.333, "formation_energy_eV_per_atom": -0.224, "structure_is_from": "the Materials Project"}], "energy_above_that_mixture_meV_per_atom": 27}, "structure": {"cell": {"a": 2.956, "c": 8.99}, "sites": [["V", "2g", 0, 0, 0.3306], ["V", "2h", 0.5, 0.5, 0.1639], ["Mn", "1a", 0, 0, 0], ["Ru", "1d", 0.5, 0.5, 0.5]], "relaxed_in": "r²SCAN", "before_relaxation": {"source": "a calculated one from the Open Quantum Materials Database", "space_group": "P4/mmm", "cell": {"a": 2.925, "c": 8.903}, "sites": [["V", "2g", 0, 0, 0.3266], ["V", "2h", 0.5, 0.5, 0.1589], ["Mn", "1a", 0, 0, 0], ["Ru", "1d", 0.5, 0.5, 0.5]]}}, "run_times": {"relaxation_and_ground_state": ["The learned potential PET-OMat, first guess at the structure, which DFT may not use (6 atoms): 9 s on 4 vCPUs (AMD EPYC).", "r²SCAN single point, 2 runs (6 atoms, spin-polarised): 16 s (128 k-points) and 31 s (486 k-points, light settings) on 4 vCPUs (AMD EPYC).", "r²SCAN relaxation, 2 runs (spin-polarised, 7 steps): 6 s (6 atoms, 486 k-points) and 21 s (12 atoms, 324 k-points) on 16 vCPUs (AMD EPYC).", "r²SCAN relaxation (6 atoms, 486 k-points, 6 steps): 10 s on 4 vCPUs (AMD EPYC).", "r²SCAN single point, 26 runs: from 7 s (6 atoms, 588 k-points, light settings) to 65 s (12 atoms, 400 k-points, spin-polarised, light settings) on 4 vCPUs (AMD EPYC), summing to 9.6 min.", "r²SCAN single point, 13 runs (12 atoms, spin-polarised): from 13 s (294 k-points, light settings) to 30 s (400 k-points, light settings) on 16 vCPUs (AMD EPYC), summing to 4.8 min.", "r²SCAN single point with band energies (12 atoms, 576 k-points, bands at 155 k-points, spin-polarised): 23 s on 16 vCPUs (AMD EPYC).", "Together these used 2.2 vCPU-hours."]}}